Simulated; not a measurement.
{"formula": "Y2Ni4ZnGe3", "space_group": "P-4m2", "property": "plasma frequency and Fermi velocity", "method": {"name": "r²SCAN", "program": "The DFT code and BoltzTraP2 26.3.1", "known_error": "In our tests on 28 metals, its plasma frequencies missed the measured ones by 13% in the median and were mostly too high, most of all in the magnets Fe and FeSn, at 1.7 and 2.6 times the measured."}, "notes": ["BoltzTraP2 interpolated the bands from 2023 irreducible k-points. The sums over the Fermi surface are at 300 K, without spin–orbit coupling. The plasma frequency is Drude's, unscreened. All electrons are taken to have one mean free path λ, which isn't calculated. Correlations that make electrons heavier are left out."], "values": {"plasma_frequency_eV": 4.28, "rms_fermi_velocity_1e5_m_per_s": 4.47, "resistivity_times_mean_free_path_1e-16_ohm_m2": 12.5, "lowest_plasma_frequency_eV": 3.35, "highest_plasma_frequency_eV": 4.67, "resistivity_times_mean_free_path_along_best_axis_1e-16_ohm_m2": 10.3, "resistivity_times_mean_free_path_along_worst_axis_1e-16_ohm_m2": 21.8}, "structure": {"cell": {"a": 4.027, "c": 9.683}, "sites": [["Y", "2g", 0, 0.5, 0.2496], ["Ni", "1a", 0, 0, 0], ["Ni", "1b", 0.5, 0.5, 0], ["Ni", "2g", 0, 0.5, 0.6314], ["Zn", "1c", 0.5, 0.5, 0.5], ["Ge", "1d", 0, 0, 0.5], ["Ge", "2g", 0, 0.5, 0.8698]], "relaxed_in": "r²SCAN", "starting_structure": "a calculated one from the Alexandria database"}, "ground_state": {"method": "r²SCAN", "program": "dft", "energy_above_hull_meV_per_atom": 0, "magnetic_order": "none"}, "notes_on_the_results": {"notes": ["The plasma frequency is 4.67 eV in the ab plane and 3.35 along c, with a root mean square of 4.28. On their own k-mesh, these sums have 0.55 states per eV and atom at the Fermi level.", "The resistivity times λ is 10.3 × 10⁻¹⁶ Ω m² in the ab plane and 21.8 along c, with a harmonic mean of 12.5."]}, "run_times": {"this_property": ["r²SCAN single point with band energies (10 atoms, 294 k-points, bands at 60 k-points): 29 s on 4 vCPUs (AMD EPYC).", "r²SCAN single point with band energies, 9 runs (10 atoms, 294 k-points): from 13 s (bands at 135 k-points) to 38 s (bands at 1,012 k-points) on 16 vCPUs (AMD EPYC), summing to 3.9 min.", "BoltzTraP2, band interpolation and Boltzmann transport, 5 runs (10 atoms, 8 bands): from 3 s (135 irreducible k-points) to 31 s (2,023 irreducible k-points) on 4 vCPUs (AMD EPYC), summing to 51 s.", "Together these used 68 vCPU-minutes."]}}